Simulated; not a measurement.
{"formula": "KHg2MnBr8", "space_group": "P-1", "property": "effective masses", "method": {"name": "r²SCAN+U+rVV10 without spin–orbit coupling or phonons, as the bare bands' conductivity masses, averaged over each edge's carriers at 300 K", "program": "The DFT code and BoltzTraP2 26.3.1", "known_error": "We have no test on magnets, whose masses depend strongly on the functional and the U."}, "notes": ["A carrier's mass is the harmonic mean over directions.", "The distance to the next band is the least at one k-point, among the states within 0.1 eV of the edge.", "A density-of-states mass is that of one band with both spins which would hold as many carriers.", "The moments are held in their order, which a real crystal may have lost at 300 K. Another order, even of nearly the same energy, can halve or double a heavy mass.", "These masses can depend strongly on the U, and with the same U two codes differed by a quarter in one of our tests. Real carriers in such a crystal may hop as small polarons, which are left out.", "Coordinates of k are in the reciprocal axes of the conventional cell.", "The remaining notes are on the crystal's structure and ground state.", "In our tests on five chlorides and bromides, the gap in r²SCAN with a U was up to 1.5 eV too narrow.", "r²SCAN+U+rVV10 can choose the wrong magnetic order, or give one to a crystal that really has none."], "caution": "Some of these results are doubtful; see the notes after them.", "structure": {"cell": {"a": 6.629, "b": 6.835, "c": 8.895, "alpha": 110, "beta": 93.41, "gamma": 100.58}, "sites": [["K", "1a", 0, 0, 0], ["Hg", "2i", 0.4792, 0.7307, 0.2119], ["Mn", "1b", 0, 0, 0.5], ["Br", "2i", 0.0726, 0.7036, 0.2169], ["Br", "2i", 0.1706, 0.8293, 0.6552], ["Br", "2i", 0.3412, 0.2509, 0.5124], ["Br", "2i", 0.4732, 0.2728, 0.0778]], "relaxed_in": "r²SCAN+U+rVV10 (U = 1.7 eV on Mn)", "starting_structure": "a calculated one from the Alexandria database"}, "values": {"electron_mass_mₑ": 1.9, "electron_masses_by_direction_mₑ": {"at 9° from [110]": 0.92, "at 8° from the normal to the ab plane": 3.1, "at 4° from [1−10]": 4.6}, "electron_density_of_states_mass_mₑ": 1.3, "effective_density_of_conduction_states_at_300_K_per_cm3": 3.7e+19, "conduction_bottom_at": "zone-boundary point k = (0.5, −0.5, 0.5)", "distance_to_the_next_conduction_band_of_its_spin_eV": 2.13, "distance_to_the_conduction_bottom_of_the_other_spin_eV": 1.58, "hole_mass_mₑ": 1.6, "hole_masses_by_direction_mₑ": {"at 3° from [011]": 0.69, "at 13° from [110]": 2.7, "at 13° from [1−11]": 26}, "hole_density_of_states_mass_mₑ": 2.3, "effective_density_of_valence_states_at_300_K_per_cm3": 8.8e+19, "valence_top_at": "zone-boundary point k = (0, 0.5, 0)", "distance_to_the_next_valence_band_of_its_spin_eV": 0.22, "distance_to_the_valence_top_of_the_other_spin_eV": 0.28}, "ground_state": {"method": "r²SCAN+U+rVV10", "program": "dft", "energy_above_hull_meV_per_atom": 59, "magnetic_order": "ferromagnetic", "kind_of_order_is_decided_in_this_method": false}, "notes_on_the_results": {"notes": ["The gap of these bands, 0.41 eV, is well under HSE06's, 1.16, so their edges may be other states than the real ones, or have other shapes.", "The real crystal may be a metal, without these band edges.", "The remaining notes are on the crystal's structure and ground state.", "The crystal's relaxation moved far from the starting structure.", "The magnetic order is undecided, since the lowest states are too close to rank with confidence.", "The gap depends on the order: in r²SCAN+U+rVV10 and on the same k-points, another state, with opposed spins and no net moment, has a gap that is 0.19 eV wider."]}, "run_times": {"this_property": ["r²SCAN+U+rVV10 single point with band energies, 5 runs (12 atoms, 120 k-points, spin-polarised): from 38 s (bands at 289 k-points) to 55 s (bands at 266 k-points) on 16 vCPUs, summing to 3.8 min.", "BoltzTraP2, band interpolation and Boltzmann transport (12 atoms, 7 bands, 589 irreducible k-points): 5 s on 4 vCPUs (AMD EPYC).", "Together these used 62 vCPU-minutes."]}}